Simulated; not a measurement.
{"film": "amorphous AlN", "guest": "Ru", "charge": "0", "method": "Plane-wave PAW DFT in our DFT code, at Γ, in fixed periodic cells with one added atom of the guest. Many starts were proposed by a learned potential, and r²SCAN found every structure here, with a cutoff of 330 eV, coarse grids and a held total spin. Energies are single points at those structures, with a free spin and the program's search for lower electronic states, in r²SCAN, r²SCAN+rVV10 and PBEsol at 570 eV, and in HSE06 and DD-PBE0 at 510 eV. (The cutoffs are smooth, and the program's warnings quote their upper ends, 10% higher.) Another method may prefer another site, spin or path than r²SCAN's. DD-PBE0 is PBE0 with 1/ε∞ of exact exchange, here 0.23. A full shell with a wide gap was tested for a magnetic state only in r²SCAN. There is no spin–orbit coupling, and no thermal or zero-point term. A cell's highest filled and lowest empty Kohn–Sham levels are given where they lie at the guest, shifted for its images, which can put them outside the gap.", "cells": "The film is modelled by 6 periodic cells, with no surface, which were chosen from 12 for a low energy and a wide gap. First the learned potential PET-MAD-S 1.6 quenched them from the melt at a median rate of about 100 K/ps, with springs to keep hot anions from pairing. r²SCAN, in an earlier build of our DFT code, then aged each by keeping whichever of over 100 local disturbances lowered it, and r²SCAN+rVV10 relaxed it to zero stress. This record uses 3 of them.", "check_against_measurements": "This film and charge haven't been checked. In the method's main check, which it missed, singly charged ions' barriers in SiO₂ and As₂Se₃ were about a quarter too low. Six looser comparisons were from 56% too low to 31% too high, and four disputed or doubtful measurements were missed by factors of 2 to 9.", "known_errors": "Cells' barriers scatter by a median 21% of their mean. A missed chain leaves a barrier too high, and a missed site too low. Searched twice as hard from another seed, 11 barriers under 2.8 eV moved by a mean of 7% (37% at worst). Higher ones are usually too high: 11 moved by a mean of 12% (39% at worst), mostly downwards. The RPA, at r²SCAN's structures, differed from 113 full shells' barriers by a mean of 4%, and VASP's r²SCAN from 14 barriers by 1%. In cells four times as large, 9 barriers at charge +1 moved by a mean of 1.4%, and 3 other saddles weren't found again. Real films have rarer and deeper traps, and other defects, than a few small cells do.", "film_alone": {"atoms_in_a_cell": {"Al": 54, "N": 54}, "density_g_per_cm3": 3.11, "r²SCAN_permittivity_at_Γ_as_a_median_of_three_cells": {"static": 9.71, "optical": 4.26}, "gap_at_Γ_eV": {"r²SCAN": 2.81, "r²SCAN+rVV10": 2.77, "PBEsol": 2.27, "HSE06": 3.54, "DD-PBE0": 4.12}}, "definitions": "A cell's barrier is the highest top on the lowest chain of hops found that takes the guest from its lowest site to a site at least 10 Å away, and counts from the lowest site. The search, in r²SCAN, pulled the guest from the low sites in many directions, ran elastic bands between some of them, converged the saddles that mattered, and relaxed to both sides of each. The other methods were run only at the first site and r²SCAN's one or two highest tops, so they can miss their own highest. It's that atom's own barrier, with no field and no other defect. The charge is the whole cell's, and the barrier has no correction for its images. The film's strain energy is that of its atoms as they stand, with the guest taken away, over the untouched film. Its lasting change compares the last site with the first, each emptied and relaxed. Two of the film's atoms count as bonded up to 0.33 Å over their covalent radii's sum, unless both are Si, Ge, B or P and they share two or more N, O or C neighbours. A bond is listed as broken or made only if their distance also changes by over 0.5 Å, and a metal's contacts with metals, Si or Ge aren't listed.", "this_charge's_mean_energy_over_the_stablest_at_mid-gap_eV": {"r²SCAN": 0.0, "HSE06": 0.0}, "methods_spread_percent_of_r²SCAN's": 6, "methods_agree_on_the_cells'_order": true, "rates": {"about": "log₁₀ of the rate a second of such a move, from each method's mean barrier, with an assumed prefactor of 10¹³ a second, no field, and the film and the charge unchanged. An error of 0.2 eV is 1.5 powers of ten at 400 °C.", "100 °C": {"r²SCAN": -33.5, "r²SCAN+rVV10": -33.2, "PBEsol": -30.9, "HSE06": -31.7, "DD-PBE0": -31.7, "r²SCAN's_slowest_and_fastest_cells": [-39.2, -25.9]}, "400 °C": {"r²SCAN": -12.8, "r²SCAN+rVV10": -12.6, "PBEsol": -11.3, "HSE06": -11.8, "DD-PBE0": -11.8, "r²SCAN's_slowest_and_fastest_cells": [-16.0, -8.6]}}, "by_cell": {"cell 2": {"search": "14 paths that a learned potential proposed, 259 pulls and 15 bands met 130 sites and 30 converged saddles, in 10,720 force calls, of which the last 4,662 gained little or nothing.", "r²SCAN": {"lowest_site": {"film's_bonds_changed": {"broken": {"Al–N": 4}, "made": {"Al–N": 2}}, "neighbours_Å": "N 1.94, N 2.06, Al 2.40, Al 2.44, Al 2.47, N 2.50", "guest's_Bader_charge_e": -0.59, "cell's_moment_μB": 2.0, "guest's_Hirshfeld_moment_μB": 1.41, "highest_filled_level": {"over_the_film's_valence_edge_eV": 0.71, "share_on_the_guest": 0.38}, "lowest_empty_level": {"over_the_film's_valence_edge_eV": 1.99, "share_on_the_guest": 0.56}, "film's_strain_energy_eV": 3.06}, "highest_top": {"distance_from_the_lowest_site_Å": 11.7, "film's_bonds_changed_since_then": {"broken": {"Al–N": 5}, "made": {"Al–N": 7}}, "neighbours_Å": "N 2.12, N 2.21, N 2.35, N 2.37, Al 2.39, Al 2.39, Al 2.56, Al 2.65", "guest's_Bader_charge_e": -0.34, "cell's_moment_μB": 2.0, "guest's_Hirshfeld_moment_μB": 1.43, "highest_filled_level": {"over_the_film's_valence_edge_eV": 2.14, "share_on_the_guest": 0.55}, "film's_strain_energy_eV": 2.27}, "hops": [{"top_eV": 3.42, "neighbours_at_the_top_Å": "N 1.91, N 2.05, Al 2.27, Al 2.37, Al 2.51, Al 3.18", "next_site_eV": 0.91, "guest_moves_Å": 2.9, "film's_largest_move_Å": 1.9, "lesser_sites_passed": 3}, {"top_eV": 2.86, "neighbours_at_the_top_Å": "N 2.06, N 2.31, Al 2.46, Al 2.47, N 2.48, Al 2.79", "next_site_eV": 1.92, "neighbours_there_Å": "N 2.12, N 2.20, Al 2.34, N 2.40, Al 2.52, Al 2.56, Al 2.58, N 2.65, Al 2.75, Al 2.78", "guest_moves_Å": 4.4, "film's_largest_move_Å": 1.6, "lesser_sites_passed": 6}, {"top_eV": 2.51, "neighbours_at_the_top_Å": "N 2.22, N 2.34, Al 2.37, Al 2.48, Al 2.54, N 2.56, N 2.56, Al 2.58, Al 2.77", "next_site_eV": 1.67, "neighbours_there_Å": "N 2.25, Al 2.31, N 2.32, N 2.42, N 2.48, Al 2.53, Al 2.60, Al 2.67", "guest_moves_Å": 2.3, "film's_largest_move_Å": 0.9}, {"top_eV": 2.61, "next_site_eV": 0.94, "neighbours_there_Å": "N 2.28, N 2.34, N 2.41, Al 2.45, Al 2.47, N 2.55, Al 2.60, Al 2.71, Al 3.21", "guest_moves_Å": 3.5, "film's_largest_move_Å": 0.7, "lesser_sites_passed": 1}, {"top_eV": 2.0, "next_site_eV": 1.94, "guest_moves_Å": 3.3, "film's_largest_move_Å": 0.7, "lesser_sites_passed": 1}, {"top_eV": 3.56, "neighbours_at_the_top_Å": "N 2.12, N 2.21, N 2.35, N 2.37, Al 2.39, Al 2.39, Al 2.56, Al 2.65", "next_site_eV": 2.83, "neighbours_there_Å": "N 1.96, N 2.23, N 2.37, Al 2.44, N 2.46, Al 2.60, Al 2.67", "guest_moves_Å": 3.5, "film's_largest_move_Å": 1.4, "lesser_sites_passed": 3}], "film's_bonds_changed_at_the_end": {"broken": {"Al–N": 5}, "made": {"Al–N": 7}}, "lasting_change_in_the_film_eV": -0.14}}, "cell 3": {"search": "14 paths that a learned potential proposed, 390 pulls and 22 bands met 196 sites and 63 converged saddles, in 17,864 force calls, of which the last 3,225 gained little or nothing.", "r²SCAN": {"lowest_site": {"film's_bonds_changed": {"broken": {"Al–N": 3}, "made": {"Al–N": 2}}, "neighbours_Å": "N 2.08, N 2.15, N 2.16, Al 2.31, Al 2.41, Al 3.00", "guest's_Bader_charge_e": -0.63, "cell's_moment_μB": 0, "highest_filled_level": {"over_the_film's_valence_edge_eV": 0.86, "share_on_the_guest": 0.57}, "lowest_empty_level": {"over_the_film's_valence_edge_eV": 2.23, "share_on_the_guest": 0.41}, "film's_strain_energy_eV": 3.09, "atoms_within_3.6_Å_of_the_guest_xyz": "N -0.77 1.85 0.55; N 0.11 1.14 -1.82; N 1.52 -1.47 -0.46; Al -1.50 -1.40 -1.05; Al 1.25 -0.37 -2.02; Al 0.33 -2.75 0.12; Al 0.23 2.71 -0.85; Al -2.00 -1.40 1.73; N -0.43 -2.53 1.81; Al 0.18 2.48 1.95; Al -1.57 1.11 -2.54; Al -2.49 1.59 1.21; Al 2.95 -1.18 0.70; N -2.43 -0.48 -2.30; N -2.98 -1.63 0.17; N 1.92 1.96 2.31; N -2.47 0.22 2.60"}, "highest_top": {"distance_from_the_lowest_site_Å": 3.2, "film's_bonds_changed_since_then": {"broken": {"Al–N": 3}, "made": {"Al–N": 4}}, "guest's_Bader_charge_e": -0.67, "cell's_moment_μB": 0, "highest_filled_level": {"over_the_film's_valence_edge_eV": 0.81, "share_on_the_guest": 0.66}, "lowest_empty_level": {"over_the_film's_valence_edge_eV": 1.69, "share_on_the_guest": 0.43}, "film's_strain_energy_eV": 3.12}, "hops": [{"top_eV": 3.39, "top_is": "the highest point of a pull or a band, as no saddle converged", "neighbours_at_the_top_Å": "N 1.95, Al 2.22, N 2.25, Al 2.35, Al 2.46, N 2.46, N 2.61, Al 2.65, Al 2.67, N 2.67", "next_site_eV": 2.79, "neighbours_there_Å": "N 1.92, N 2.09, Al 2.28, Al 2.32, Al 2.32, N 2.37, Al 2.44, N 2.74", "guest_moves_Å": 3.0, "film's_largest_move_Å": 1.2, "lesser_sites_passed": 4}, {"top_eV": 3.87, "next_site_eV": 1.71, "neighbours_there_Å": "N 2.10, N 2.19, N 2.23, N 2.32, Al 2.35, Al 2.38, Al 2.50, Al 2.66", "guest_moves_Å": 3.3, "film's_largest_move_Å": 1.8, "lesser_sites_passed": 6}, {"top_eV": 3.54, "neighbours_at_the_top_Å": "N 2.12, N 2.17, N 2.19, Al 2.21, Al 2.27, Al 2.32, Al 2.45, N 2.51, N 2.53", "next_site_eV": 2.36, "neighbours_there_Å": "N 1.80, N 2.08, N 2.23, Al 2.36, Al 2.37, Al 2.38, Al 2.50", "guest_moves_Å": 3.4, "film's_largest_move_Å": 1.1, "lesser_sites_passed": 6}, {"top_eV": 3.79, "neighbours_at_the_top_Å": "N 1.86, N 2.12, Al 2.23, Al 2.37, Al 2.38, Al 2.39, N 2.52", "next_site_eV": 0.73, "neighbours_there_Å": "N 2.17, N 2.25, N 2.28, Al 2.38, Al 2.52, N 2.53, Al 2.61, Al 3.03", "guest_moves_Å": 3.8, "film's_largest_move_Å": 1.3, "lesser_sites_passed": 2}, {"top_eV": 2.74, "next_site_eV": 1.95, "guest_moves_Å": 2.7, "film's_largest_move_Å": 0.8, "lesser_sites_passed": 2}, {"top_eV": 3.82, "neighbours_at_the_top_Å": "N 2.12, N 2.17, Al 2.29, N 2.35, Al 2.44, Al 2.54", "next_site_eV": 3.41, "guest_moves_Å": 4.0, "film's_largest_move_Å": 1.6, "lesser_sites_passed": 3}], "film's_bonds_changed_at_the_end": {"broken": {"Al–N": 3}, "made": {"Al–N": 4}}, "lasting_change_in_the_film_eV": -0.69}}}, "doubts": ["Some of these results are doubtful; see the notes after them."], "notes_on_the_results": {"doubts": ["At the highest top in cell 1, in r²SCAN, r²SCAN+rVV10 and HSE06, an electron lies in the film, away from the guest.", "At the highest top in cell 1, in DD-PBE0, much of the spin lies in the film, away from the guest.", "At the highest top in cell 1, the state in PBEsol has a moment of about 0 μB, but the structure was found with 2."]}, "run_times": ["further relaxations at one charge, in r²SCAN at the searches' cutoff, in our DFT code, 3 runs (109 atoms): 67 to 113 s each on one H200.", "a stretch of the search for hops, in r²SCAN at the searches' cutoff, in our DFT code, 6 runs (109 atoms): 469 to 1,629 s each on one H200.", "searches for saddles and their ends with a learned potential, and not DFT, 6 runs (109 atoms): 364 to 527 s each on one shared H100.", "saddles from proposed paths, in r²SCAN at the searches' cutoff, in our DFT code, 3 runs (109 atoms): 247 to 402 s each on one H200.", "bands that could complete a lower chain, in r²SCAN at the searches' cutoff, in our DFT code (109 atoms): 85 s on one H100.", "single points in r²SCAN, with the search for lower states, in our DFT code, 12 runs (108 to 109 atoms): 37 to 836 s each on 8 vCPUs (AMD EPYC).", "single points in r²SCAN, then r²SCAN+rVV10, then PBEsol, with the search for lower states, in our DFT code, 9 runs (109 atoms): 174 to 690 s each on 8 vCPUs (AMD EPYC, Intel Xeon).", "single points in HSE06, then DD-PBE0, with the search for lower states, in our DFT code, 9 runs (109 atoms): 24 to 54 s each on one H200.", "relaxations of the film with the guest taken out, in r²SCAN at the searches' cutoff, in our DFT code, 3 runs (108 atoms): 223 to 324 s each on 4 vCPUs (AMD EPYC, Intel Xeon)."]}